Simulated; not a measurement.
{"formula": "K3Ba2PaO6", "space_group": "C2/m", "property": "band gap", "method": {"name": "HSE06, without phonons or spin–orbit coupling, but for the values that name the coupling", "program": "dft", "known_error": "In our three tests on gaps that end in an empty f level, HSE06 without spin–orbit coupling lay 0 to 1.1 eV above the measured optical gap."}, "notes": ["The change that spin–orbit coupling makes to the gap is from HSE06 made self-consistent with it.", "Coordinates of k are in the reciprocal axes of the conventional cell.", "The remaining notes are on the crystal's structure and ground state.", "Few compounds of Pa have been made, so a missing competing phase is likelier than usual."], "structure": {"cell": {"a": 6.607, "b": 11.47, "c": 6.577, "beta": 109.8}, "sites": [["K", "2a", 0, 0, 0], ["K", "4g", 0, 0.3404, 0], ["Ba", "4h", 0, 0.1672, 0.5], ["Pa", "2d", 0, 0.5, 0.5], ["O", "4i", 0.285, 0, 0.694], ["O", "8j", 0.2055, 0.3606, 0.699]], "relaxed_in": "r²SCAN", "starting_structure": "a calculated one from the Alexandria database"}, "values": {"band_gap_eV": 4.88, "gap_type": "indirect", "valence_top_at": "zone-boundary point k = (0.5, 0.5, −0.5)", "conduction_bottom_at": "Γ", "least_direct_gap_eV": 4.96, "least_direct_gap_at": "Γ", "band_gap_with_spin_orbit_eV": 4.67, "least_direct_gap_with_spin_orbit_eV": 4.73}, "ground_state": {"method": "r²SCAN", "program": "dft", "energy_above_hull_meV_per_atom": 0, "band_gap_eV": 3.75, "band_gap_with_spin_orbit_eV": 3.55, "magnetic_order": "none"}, "run_times": {"this_property": ["HSE06 single point with band energies, 2 runs (12 atoms, 3×3×3 k-mesh): 65 s (bands at 2 k-points) and 2.0 min (bands at 7 k-points) on 16 vCPUs (Intel Xeon).", "HSE06+SOC single point with band energies (12 atoms, 3×3×3 k-mesh, bands at 2 k-points): 5.2 min on 16 vCPUs (Intel Xeon).", "Together these used 2.2 vCPU-hours."]}}